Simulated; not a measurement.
{"formula": "Rh3Pd", "space_group": "P4/mmm", "property": "orbital make-up of the electronic states", "method": {"name": "r²SCAN, with Löwdin's projections of the states", "program": "our DFT code", "known_error": "In our tests on 61 crystals, our DFT code and VASP agreed within 0.05 eV on a centre and 1 point on a share nine times in ten, but another choice of orbitals often changes a share by 10 to 60% of itself, and typically moves a centre by 0.1 eV, or by 0.3 for an early metal's d and 0.7 for a metal's p."}, "notes": ["Our DFT code projects the states on free atoms' orbitals, made orthogonal by Löwdin's method, and our own script averages over energy, so counts and shares are approximate.", "A shell's centre is the mean energy of the middle 80% of its filled states, over all its element's atoms, and its marks are the means around their 10% and 90% points. Its count includes its share of the bonds, so a formally empty shell has one too.", "Energies are from the Fermi level, and states are counted down to −12 eV. A shell may have gaps between its marks, so its centre is a mean and needn't be a level. Weight in a distant band can pull a mark far out, and the centre too.", "Densities of states are of both spins, and are converged to about 5%, except beside narrow peaks and in dips. Those at the Fermi level are averaged over about 0.1 eV, so beside a steep edge they take in its tail.", "The rest of the states lies in shells that aren't named, such as most elements' outer s, or in no orbital, as between the atoms. Most metals' empty p shells aren't projected on, so their neighbours' counts and shares take in part of that weight."], "structure": {"cell": {"a": 2.704, "c": 7.672}, "sites": [["Rh", "1a", 0, 0, 0], ["Rh", "2h", 0.5, 0.5, 0.2412], ["Pd", "1b", 0, 0, 0.5]], "relaxed_in": "r²SCAN", "starting_structure": "a calculated one from the Alexandria database"}, "values": {"filled_shells": {"Rh 4d": {"electrons_per_atom": 8.1, "centre_eV": -2.99, "lower_mark_eV": -5.4, "upper_mark_eV": -0.6}, "Pd 4d": {"electrons_per_atom": 9.2, "centre_eV": -3.15, "lower_mark_eV": -5.2, "upper_mark_eV": -0.9}}, "states_at_the_fermi_level_per_eV_per_atom": 1.44, "mean_states_per_eV_per_atom_in_ranges_from_the_fermi_level": {"−1.5 to 0 eV": 1.36, "−0.3 to 0 eV": 1.39, "0 to 0.3 eV": 1.42, "0 to 1.5 eV": 0.92}, "shares_at_the_fermi_level_percent": {"Rh 4d": 73, "Pd 4d": 23, "the rest": 5}, "states_at_the_fermi_level_per_eV_per_atom_of_its_element": {"Rh 4d": 1.4, "Pd 4d": 1.31}}, "ground_state": {"method": "r²SCAN", "program": "our DFT code", "energy_above_hull_meV_per_atom": 50, "magnetic_order": "none"}, "notes_on_the_results": {"notes": ["Within 1.5 eV of the Fermi level the density of states, per eV and atom and averaged over about 0.1 eV, is highest (1.63) at +0.50 eV. Within 1.5 eV of the Fermi level it is lowest (0.23) at the upper end of that range."]}, "run_times": {"this_property": ["Our DFT code, r²SCAN single point with density of states (4 atoms, 845 k-points, 5,184-point k-mesh for the density of states): 19 s on 4 vCPUs (AMD EPYC)."]}}